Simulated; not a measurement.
{"formula": "Ta3Mn8Zn", "space_group": "P3m1", "property": "orbital make-up of the electronic states", "method": {"name": "r²SCAN, with Löwdin's projections of the states", "program": "our DFT code", "known_error": "In our tests on 61 crystals, our DFT code and VASP agreed within 0.05 eV on a centre and 1 point on a share nine times in ten, but another choice of orbitals often changes a share by 10 to 60% of itself, and typically moves a centre by 0.1 eV, or by 0.3 for an early metal's d and 0.7 for a metal's p."}, "notes": ["Our DFT code projects the states on free atoms' orbitals, made orthogonal by Löwdin's method, and our own script averages over energy, so counts and shares are approximate.", "A shell's centre is the mean energy of the middle 80% of its filled states, over all its element's atoms, and its marks are the means around their 10% and 90% points. Its count includes its share of the bonds, so a formally empty shell has one too.", "In our tests against measurement (in arXiv:1505.05245 and arXiv:2007.11150), r²SCAN put the d states of Zn and Cd 1.6 to 3.2 eV too high.", "Energies are from the Fermi level, and states are counted down to −12 eV, or −17 for Ta 5d and Zn 3d. A shell may have gaps between its marks, so its centre is a mean and needn't be a level. Weight in a distant band can pull a mark far out, and the centre too.", "Densities of states are of both spins, and are converged to about 5%, except beside narrow peaks and in dips. Those at the Fermi level are averaged over about 0.1 eV, so beside a steep edge they take in its tail.", "The rest of the states lies in shells that aren't named, such as most elements' outer s, or in no orbital, as between the atoms. Most metals' empty p shells aren't projected on, so their neighbours' counts and shares take in part of that weight.", "These states are calculated without spin–orbit coupling, which would split Ta 5d.", "The remaining notes are on the crystal's structure and ground state.", "A non-collinear magnetic order, of which none was calculated, may be lower.", "r²SCAN can give a metal moments that are too large, or that the real one lacks, and can choose the wrong order."], "caution": "The crystal's structure or ground state is in some doubt; see the notes after the results.", "structure": {"cell": {"a": 4.942, "c": 7.901}, "sites": [["Ta", "1a", 0, 0, 0], ["Ta", "1a", 0, 0, 0.3596], ["Ta", "1b", "1/3", "2/3", 0.5059], ["Mn", "1c", "2/3", "1/3", 0.4297], ["Mn", "1c", "2/3", "1/3", 0.929], ["Mn", "3d", 0.495, 0.505, 0.1804], ["Mn", "3d", 0.8388, 0.1612, 0.6818], ["Zn", "1b", "1/3", "2/3", 0.8702]], "relaxed_in": "r²SCAN", "starting_structure": "a calculated one, made by putting other elements into a structure from the Materials Project or the Crystallography Open Database and relaxing it with the learned potential PET-OMat"}, "values": {"filled_shells": {"Ta 5d": {"electrons_per_atom": 4.2, "centre_eV": -2.23, "lower_mark_eV": -4.6, "upper_mark_eV": -0.5}, "Mn 3d": {"electrons_per_atom": 5.8, "centre_eV": -2.69, "lower_mark_eV": -4.3, "upper_mark_eV": -0.8}, "Zn 3d": {"electrons_per_atom": 9.9, "centre_eV": -7.11, "lower_mark_eV": -7.2, "upper_mark_eV": -6.9}}, "states_at_the_fermi_level_per_eV_per_atom": 0.67, "mean_states_per_eV_per_atom_in_ranges_from_the_fermi_level": {"−1.5 to 0 eV": 0.98, "−0.3 to 0 eV": 0.69, "0 to 0.3 eV": 0.66, "0 to 1.5 eV": 0.95}, "shares_at_the_fermi_level_percent": {"Mn 3d": 60, "Ta 5d": 25, "the rest": 15}, "states_at_the_fermi_level_per_eV_per_atom_of_its_element": {"Ta 5d": 0.67, "Mn 3d": 0.61, "Zn 3d": 0.019}}, "ground_state": {"method": "r²SCAN", "program": "our DFT code", "energy_above_hull_meV_per_atom": 72, "magnetic_order": "antiferromagnetic"}, "notes_on_the_results": {"notes": ["Within 1.5 eV of the Fermi level the density of states, per eV and atom and averaged over about 0.1 eV, is highest (1.26) at −1.30 eV. Within 1.5 eV of the Fermi level it is lowest (0.61) at +0.10 eV.", "The remaining notes are on the crystal's structure and ground state.", "In its magnetic order, a distortion strains the crystal by up to 1.4% and shifts atoms by up to 0.09 Å, which is averaged out in the structure that is given."]}, "run_times": {"this_property": ["Our DFT code, r²SCAN single point with density of states (24 atoms, 175 k-points, 936-point k-mesh for the density of states, spin-polarised): 6.5 min on 16 vCPUs (AMD EPYC)."]}}